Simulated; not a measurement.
{"formula": "InNbO4", "space_group": "P2/c", "property": "refractive index and optical absorption", "method": {"name": "r²SCAN by independent particles, moved to HSE06's gap, without excitons, local fields, phonons or spin–orbit coupling", "program": "dft", "known_error": "In our tests on 54 crystals with direct gaps over 1.2 eV, it missed the refractive index measured below the gap by 3% on average, while Abbe numbers were about a quarter too high, and absorption near the edge was often only half the measured."}, "notes": ["The onsets share the error of HSE06's gap. In our tests on 35 oxides of early transition metals to which it gave over 4 eV, HSE06's gap was always wider than the measured one, mostly an edge of absorption, by 1.0 eV on average.", "Coordinates of k are in the reciprocal axes of the conventional cell.", "The remaining notes are on the crystal's structure and ground state.", "In a wide-gap oxide of Ti, V, Nb, Ta, Mo or W, the gap in r²SCAN is typically 0 to 15% below the measured edge of absorption, by our tests."], "structure": {"cell": {"a": 4.859, "b": 5.797, "c": 5.153, "beta": 91.02}, "sites": [["In", "2e", 0, 0.1812, 0.25], ["Nb", "2f", 0.5, 0.6783, 0.25], ["O", "4g", 0.2404, 0.1188, 0.5985], ["O", "4g", 0.2851, 0.3974, 0.0615]], "relaxed_in": "r²SCAN", "starting_structure": "a measured one from the Crystallography Open Database"}, "values": {"refractive_index_at_long_wavelengths": 2.14, "electronic_permittivity": 4.57, "refractive_index_at_589_nm": 2.19, "refractive_index_at_589_nm_by_polarisation": {"along b": 2.14, "at 27° from c": 2.21, "at 28° from a": 2.23}, "birefringence_at_long_wavelengths": 0.084, "birefringence_at_589_nm": 0.092, "abbe_number": 29, "onset_of_direct_absorption_at_1_per_μm_eV": 5.0, "onset_above_band_gap_eV": 0.19, "onset_of_direct_absorption_at_10_per_μm_eV": 5.21, "direct_absorption_at_589_nm_per_μm": 0, "efficiency_of_an_ideal_solar_cell_0.5_μm_thick_by_direct_absorption_percent": 0.0}, "ground_state": {"method": "r²SCAN", "program": "dft", "energy_above_hull_meV_per_atom": 0, "magnetic_order": "none"}, "notes_on_the_results": {"notes": ["Every transition is moved up by 1.05 eV, which makes the least direct gap 4.94 eV, as in HSE06. The band gap in HSE06 is 4.81 eV, and without phonons nothing is absorbed between the two.", "The transition across r²SCAN's least direct gap, at the zone-boundary point k = (0, 0.5, 0), is weak: its Kane energy 2|p|²/m is 0.32 eV, as a mean over polarisations. The first transition at that point whose mean Kane energy is 1 eV or more lies 0.50 eV higher.", "Some polarisation reaches 1 per μm at 4.96 eV, and at 5.06 eV all of them do, a spread of 0.11 eV.", "Up to 12 eV, the mean ε₂, smoothed, has peaks of 7.8 at 6.1 eV and 4.5 at 10.7 eV."]}, "run_times": {"this_property": ["HSE06 single point with band energies (12 atoms, 36 k-points, bands at 7 k-points): 36 s on 16 vCPUs (Intel Xeon).", "r²SCAN single point with independent-particle optics, 2 runs (12 atoms, 108 k-points): 9 s (1 k-point for the optics, 31 empty bands) and 5.1 min (44 empty bands) on 4 vCPUs.", "Together these used 30 vCPU-minutes."]}}